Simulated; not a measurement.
{"formula": "Ca2CeThAs4", "space_group": "P2/m", "property": "electric field gradients and quadrupole couplings", "method": {"name": "r²SCAN+rVV10", "program": "dft", "known_error": "In our tests on 74 crystals, 83 quadrupole couplings of various elements lay typically 10% from the measured ones, and within 25% four times in five, though small ones can be far off."}, "notes": ["The gradients are for atoms at rest. Vzz is the tensor's principal value of largest size. A coupling is the size of eQVzz/h, for the isotope's tabulated quadrupole moment Q (Stone, IAEA, INDC(NDS)-0833, 2021). A site's number counts its element's sites in the structure's order.", "Spin–orbit coupling is left out, which can move the gradients at and beside Ce and Th. In our tests it moved some heavy elements' by next to nothing, and Bi's in Bi₂Se₃ by over half.", "We haven't compared a gradient at Th with measurement, so the known error doesn't cover it.", "The remaining notes are on the crystal's structure and ground state.", "r²SCAN leaves the 4f electron of trivalent Ce at the Fermi level, which can make an insulator a metal. A partly filled 4f shell has several states in r²SCAN, and a calculation can end in one that is up to 0.1 eV per atom above the lowest."], "caution": "Some of these results are doubtful; see the notes after them.", "values": {"sites": {"Ca1": {"Vzz_1e21_V_per_m2": -0.35, "asymmetry": 0.34, "isotope": "43Ca", "quadrupole_coupling_size_MHz": 0.349, "highest_NQR_line_MHz": 0.074}, "Ca2": {"Vzz_1e21_V_per_m2": -0.37, "asymmetry": 0.34, "isotope": "43Ca", "quadrupole_coupling_size_MHz": 0.362, "highest_NQR_line_MHz": 0.077}, "Ce": {"Vzz_1e21_V_per_m2": null}, "Th": {"Vzz_1e21_V_per_m2": 7.83, "asymmetry": 0.07, "isotope": "229Th", "quadrupole_coupling_size_MHz": 589, "highest_NQR_line_MHz": 177}, "As1": {"Vzz_1e21_V_per_m2": -2.08, "asymmetry": 0.86, "Vzz_axis": "towards a neighbouring Th", "isotope": "75As", "quadrupole_coupling_size_MHz": 15.7, "highest_NQR_line_MHz": 8.74}, "As2": {"Vzz_1e21_V_per_m2": 2.27, "asymmetry": 0.37, "Vzz_axis": "at 22° to its shortest bond (to Ce)", "isotope": "75As", "quadrupole_coupling_size_MHz": 17.1, "highest_NQR_line_MHz": 8.73}}}, "structure": {"cell": {"a": 7.257, "b": 4.256, "c": 7.369, "beta": 109.79}, "sites": [["Ca", "1a", 0, 0, 0], ["Ca", "1f", 0, 0.5, 0.5], ["Ce", "1e", 0.5, 0.5, 0], ["Th", "1g", 0.5, 0, 0.5], ["As", "2m", 0.2632, 0, 0.7581], ["As", "2n", 0.2599, 0.5, 0.2498]], "relaxed_in": "r²SCAN+rVV10", "starting_structure": "a calculated one from the Alexandria database"}, "ground_state": {"method": "r²SCAN+rVV10", "program": "dft", "energy_above_hull_meV_per_atom": 1, "magnetic_order": "none"}, "notes_on_the_results": {"notes": ["In 10²¹ V/m², Vzz comes out as +3.91 (asymmetry 0.04) at Ce. That isn't given as a value, since the f shell may be partly filled, and this calculation can't be relied on for which of its orbitals are filled.", "By Löwdin's projections, As1's p orbital along the axis of Vzz holds 1.34 electrons, and the two across it 1.32 each on average; As2's p orbital along the axis of Vzz holds 1.32 electrons, and the two across it 1.34 each on average. These counts move charge from anions to cations, so they compare only between sites with like neighbours, and to about 0.03 electron. In our tests an imbalance of under 0.2 electron followed the gradient poorly.", "Where the asymmetry is near 1, Vzz's sign and axis say little.", "The remaining notes are on the crystal's structure and ground state.", "At its size, the gap in r²SCAN+rVV10 is typically 20 to 40% too narrow, by our tests, and can be under half the real one.", "Its Ce comes out tetravalent, with no moment, which is doubtful in a compound without N, O, F or Cl: in our tests Ce was trivalent in all 30 such compounds that had a gap and a measured structure, though most of their formulas ask for that. So the real crystal, if it exists, may have moments on Ce, and then a narrower gap or none, whatever the method's usual error."]}, "run_times": {"this_property": ["r²SCAN+rVV10 single point with electric field gradients (8 atoms, 200 k-points): 55 s on 4 vCPUs (Intel Xeon).", "r²SCAN+rVV10 single point (8 atoms, 200 k-points): 66 s on 4 vCPUs (Intel Xeon).", "Together these used 8.1 vCPU-minutes."]}}